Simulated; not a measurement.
{"material": "amorphous HfO₂", "defect": "Pd in place of Hf", "method": "These results are calculated by density functional theory, in the hybrid HSE06 unless a key names another functional. The film is modelled by 6 periodic cells, with no surface, which were chosen from 12 for a low energy and a wide gap. First the learned potential PET-MAD-S 1.6 quenched them from the melt at about 70 K/ps, with springs to keep hot anions from pairing. r²SCAN then aged each by keeping whichever of over 100 local disturbances lowered it, and r²SCAN+rVV10 relaxed it to zero stress. Plain r²SCAN then relaxed its atoms once more. Each site is a random Hf atom of a cell. The film only relaxes about the defect, and isn't melted or annealed with it, so an impurity that was there during growth may be bonded otherwise. Our plane-wave PAW DFT code relaxed each charge at fixed volume and spin, first in r²SCAN (500 eV) from distorted starts and from the neighbouring charges' structures, and then in HSE06 (450 eV) from the best of those, and at some sites also from the bond that two holes make in the cell with nothing added, at Γ. Spin–orbit coupling and zero-point motion are left out. Charged cells have Kumagai and Oba's correction, and vertical levels that of Gake et al., both in our own code, with the film's dielectric constants from perturbation theory in r²SCAN, at Γ in one to three of its cells. A carrier that is trapped away from the defect gets a point charge of its own, even in a neutral cell. Where such a neutral has one pair and no spin, the defect's point charge is shifted by the dipole of the ions' moves. With a distant carrier the correction is rough, and can be off by more than the error stated below.", "known_error": "In our tests, mostly on vacancies, H and main-group guests in oxides and nitrides, a site's thermodynamic level in HSE06 moved by 0.05 eV in VASP at the same structures (root mean square), by 0.2 in a cell four times as large, and by 0.2 with 60% more starts, which moved a mean of six sites by 0.1. Most hardly moved, and a few by 1 eV or more. Those starts moved HSE06's vertical levels by 0.4 eV, and formation energies in both HSE06 and r²SCAN by 0.2, apart from two sites in Si₃N₄. Where we compared them, HSE06's gaps of such cells lay from about 1.5 eV under measured ones (SiO₂ and AlN) to about 1 over (Nb₂O₅), so whether a level near an edge is in a real film's gap isn't settled.", "check_against_measurements": "In HSE06, eleven vertical levels in amorphous oxides were 0.9 eV from measured absorption, photoemission and detrapping energies (root mean square), which misses our bar of 0.6, though an absorption also has the attraction that these leave out. The error in a change was 1.2 eV, against 2.1 for predicting none. HSE06's thermodynamic levels in two silicate glasses failed against redox potentials in melts: under 80% of pairs were in order, and changes were worse than predicting none. A melt compensates each charge and these cells don't, and the errors follow the defect's charge, by about 1 eV for each unit.", "definitions": "A level is the Fermi level at which two relaxed charges are equal in energy, whatever barrier lies between them. A vertical level keeps the atoms of its first charge, and has no attraction between electron and hole. Each method's edges are its own highest filled and lowest empty levels of the same cell with nothing added. They can be tail states, and they and the film's own traps can lie on the miscoordinated atoms that a fast quench leaves. U is the level at which a charge gains an electron less that at which it loses one. It is given only at sites where every carrier is on or beside the defect, and the spin on the Pd changes in both steps with no bond between anions made or broken, so its mean needn't be the difference of the mean levels. A carrier counts as spread if under about half of it lies in a sphere of 15 atoms' volume. So small a cell can't hold a shallow, hydrogen-like state. A state with no unpaired electron is spin-restricted. Some vertical levels' final states were also tried with two unpaired electrons, of parallel or opposed spins, and the lowest that is on or beside the defect counts. Each method has its own state of each charge, which is the lowest that it found before any correction, except that one with a spread carrier has to be 0.7 eV lower to count, and one with a carrier trapped elsewhere 0.5 eV. Charges that weren't tried can be lower, as the film itself can trap further carriers. A bond is any contact within 0.45 Å of the covalent radii's sum that no third atom bridges at over 80°. But two cations, or two anions, that have two N or O neighbours in common count as bonded only if they share a filled orbital near the gap. Formation energies have the Fermi level at the method's own valence edge, and exchange atoms with fcc Pd and hcp Hf. They leave out what the glass itself gained, where undoing the defect shows a gain. If the Pd held all the change, its formal valence would be the charge plus 4. An atom's spin or share is that in its Voronoi cell. Where a state lists contacts between the film's cations, two that have an N or O neighbour in common appear only if they share a filled orbital near the gap. A real bond can be missing from that list.", "charges_tried": ["+1", "0", "−1", "−2", "−3", "−4"], "site": "4 of 6", "place_angstrom": [8.15, 4.39, 10.36], "bonds_of_the_Hf_that_was_there_in_r2scan": "O at 2.04, O at 2.07, O at 2.08, O at 2.14, O at 2.18, O at 2.20 Å", "the_host_cells_atoms_by_number_of_bonds_in_r2scan": {"Hf": {"5": 1, "6": 12, "7": 23}, "O": {"2": 1, "3": 48, "4": 23}}, "structure_before_relaxing_made_from_the_r2scan_host": {"lattice_angstrom": [[10.731, 0.354, -0.204], [0.352, 11.184, -0.263], [-0.196, -0.263, 11.079]], "positions_angstrom": {"Hf1": [6.52, 8.17, 0.96], "Hf2": [5.05, 9.75, 4.28], "Hf3": [5.68, 4.62, 1.51], "Hf4": [9.13, 2.59, 6.93], "Hf5": [9.93, 0.0, 9.22], "Hf6": [9.82, 0.9, 3.98], "Hf7": [9.76, 9.43, 1.29], "Hf8": [4.0, 7.22, 2.78], "Hf9": [4.37, 0.43, 7.4], "Hf10": [1.1, 4.89, 3.71], "Hf11": [6.21, 9.71, 9.57], "Hf12": [2.88, 9.16, 7.96], "Hf13": [6.88, 1.65, 9.15], "Hf14": [8.8, 4.62, 2.67], "Hf15": [0.75, 5.02, 8.54], "Hf16": [2.84, 2.95, 1.49], "Hf17": [4.22, 3.53, 9.6], "Hf18": [8.93, 1.56, 1.19], "Hf19": [5.09, 0.73, 1.25], "Hf20": [7.72, 10.66, 6.11], "Hf21": [0.79, 6.07, 0.69], "Hf22": [3.02, 6.62, 5.92], "Hf23": [1.5, 8.84, 3.81], "Hf24": [3.48, 6.77, 10.52], "Hf25": [1.32, 0.41, 6.57], "Hf26": [8.81, 7.66, 9.38], "Hf27": [3.44, 3.35, 5.3], "Hf28": [8.58, 8.11, 4.08], "Hf29": [6.67, 1.88, 3.67], "Hf30": [6.2, 4.93, 4.94], "Hf31": [9.03, 5.56, 6.01], "Hf32": [1.25, 0.03, 1.23], "Hf33": [10.7, 8.42, 6.75], "Hf34": [1.67, 1.64, 9.66], "Hf35": [5.88, 6.75, 8.15], "O36": [5.63, 9.95, 0.49], "O37": [5.1, 6.67, 1.01], "O38": [7.47, 6.11, 9.5], "O39": [10.81, 1.42, 2.28], "O40": [2.19, 3.48, 8.79], "O41": [7.95, 0.95, 5.09], "O42": [9.07, 11.05, 2.36], "O43": [10.54, 1.93, 5.62], "O44": [8.76, 2.49, 3.21], "O45": [7.03, 6.04, 6.59], "O46": [2.13, 6.72, 3.82], "O47": [0.91, 9.97, 7.49], "O48": [4.83, 2.74, 2.04], "O49": [7.5, 5.55, 1.09], "O50": [7.88, 6.13, 4.14], "O51": [3.53, 10.28, 5.97], "O52": [2.49, 0.38, 8.3], "O53": [5.38, 7.78, 9.98], "O54": [5.5, 0.1, 5.78], "O55": [1.67, 4.58, 1.75], "O56": [1.22, 2.21, 0.44], "O57": [6.34, -0.13, 8.14], "O58": [2.55, 7.16, 1.2], "O59": [5.06, 2.26, 8.2], "O60": [8.18, 8.28, 2.1], "O61": [4.12, 7.58, 7.42], "O62": [6.98, 1.55, 1.65], "O63": [10.22, 4.3, 7.11], "O64": [2.44, 3.2, 3.6], "O65": [2.91, 1.73, 6.24], "O66": [9.73, 9.28, 8.5], "O67": [1.78, 5.71, 10.11], "O68": [10.23, 11.03, 0.0], "O69": [3.05, 0.75, 1.72], "O70": [9.72, 6.76, 7.74], "O71": [7.91, 3.78, 5.74], "O72": [10.1, 5.19, 10.02], "O73": [3.5, 1.85, 10.62], "O74": [8.49, 0.78, 7.7], "O75": [9.36, 9.54, 5.64], "O76": [4.84, 5.41, 3.28], "O77": [4.58, 10.01, 8.48], "O78": [1.73, 8.3, 5.84], "O79": [1.09, 10.66, 4.57], "O80": [3.34, 9.27, 3.18], "O81": [6.86, 3.97, 3.11], "O82": [3.91, 4.5, 0.41], "O83": [5.89, 0.49, 10.49], "O84": [5.64, 8.46, 2.71], "O85": [1.08, 9.51, 1.84], "O86": [5.39, 2.95, 4.89], "O87": [10.1, 4.61, 4.29], "O88": [6.19, 3.38, 10.49], "O89": [7.15, 8.39, 8.21], "O90": [10.33, 7.99, -0.09], "O91": [2.65, 8.36, 9.71], "O92": [4.42, 7.64, 4.81], "O93": [6.98, 9.12, 4.89], "O94": [10.78, 1.75, 8.21], "O95": [1.06, -0.29, 10.27], "O96": [4.49, 5.06, 6.08], "O97": [8.91, 12.51, 9.95], "O98": [8.02, 9.16, -0.31], "O99": [4.52, 5.47, 9.13], "O100": [-0.42, 8.39, 3.39], "O101": [1.52, 6.6, 7.56], "O102": [5.43, 0.21, 3.24], "O103": [2.0, 4.79, 5.6], "O104": [8.94, 3.34, 11.97], "O105": [10.29, 6.02, 2.15], "O106": [8.04, 3.32, 8.59], "O107": [10.03, 7.14, 5.25], "Pd108": [8.15, 4.39, 10.36]}}, "gap_in_hse06_ev": 5.55, "gap_in_r2scan_ev": 4.42, "levels": [{"charges": "+1/0", "above_valence_edge_in_hse06_ev": 1.64, "below_conduction_edge_in_hse06_ev": 3.91, "above_valence_edge_in_r2scan_ev": 0.71, "notes_on_hse06": ["Here a carrier lies mainly on the film's atoms beyond the defect's first neighbours at charge +1, in a trap that the film has anyway or that the defect made."]}, {"charges": "0/−1", "above_valence_edge_in_hse06_ev": 1.54, "below_conduction_edge_in_hse06_ev": 4.01, "above_valence_edge_in_r2scan_ev": 1.02}, {"charges": "−1/−2", "above_valence_edge_in_hse06_ev": 1.92, "below_conduction_edge_in_hse06_ev": 3.63, "above_valence_edge_in_r2scan_ev": 1.38}, {"charges": "−2/−3", "above_valence_edge_in_hse06_ev": 3.32, "below_conduction_edge_in_hse06_ev": 2.23, "above_valence_edge_in_r2scan_ev": 2.6}, {"charges": "−3/−4", "above_valence_edge_in_hse06_ev": 3.48, "below_conduction_edge_in_hse06_ev": 2.07, "above_valence_edge_in_r2scan_ev": 2.54}, {"charges": "+1/−1", "above_valence_edge_in_hse06_ev": 1.59, "below_conduction_edge_in_hse06_ev": 3.96, "above_valence_edge_in_r2scan_ev": 0.87, "notes_on_hse06": ["Here a carrier lies mainly on the film's atoms beyond the defect's first neighbours at charge +1, in a trap that the film has anyway or that the defect made."]}], "vertical_levels": [{"from_charge": "0", "to_charge": "−1", "above_valence_edge_in_hse06_ev": 3.06, "below_conduction_edge_in_hse06_ev": 2.49}, {"from_charge": "−1", "to_charge": "0", "above_valence_edge_in_hse06_ev": 0.21, "below_conduction_edge_in_hse06_ev": 5.34}, {"from_charge": "−1", "to_charge": "−2", "above_valence_edge_in_hse06_ev": 3.44, "below_conduction_edge_in_hse06_ev": 2.11}, {"from_charge": "−2", "to_charge": "−1", "above_valence_edge_in_hse06_ev": 0.54, "below_conduction_edge_in_hse06_ev": 5.01}, {"from_charge": "−2", "to_charge": "−3", "above_valence_edge_in_hse06_ev": 4.82, "below_conduction_edge_in_hse06_ev": 0.73}, {"from_charge": "−3", "to_charge": "−2", "above_valence_edge_in_hse06_ev": 1.9, "below_conduction_edge_in_hse06_ev": 3.65}, {"from_charge": "−3", "to_charge": "−4", "above_valence_edge_in_hse06_ev": 5.81, "below_conduction_edge_in_hse06_ev": -0.26, "notes_on_hse06": ["Here it lies within the conduction band."]}, {"from_charge": "−4", "to_charge": "−3", "above_valence_edge_in_hse06_ev": 1.78, "below_conduction_edge_in_hse06_ev": 3.77}], "u_by_charge_in_hse06_ev": {"−1": 0.38, "−2": 1.4, "−3": 0.16}, "states_in_hse06": [{"charge": "+1", "unpaired_electrons": 1, "carriers": "some trapped elsewhere in the film", "lowest_of_the_charges_tried_at_fermi_levels": "below 1.59 eV", "formation_energy_in_r2scan_ev": 10.21, "correction_included_in_hse06_ev": 0.0, "bonds_of_the_added_Pd": "O at 1.96, O at 1.99, O at 2.07, O at 2.12, O at 2.32, O at 2.38 Å", "new_bonds_between_anions": ["O42–O62 at 1.44 Å"], "atoms_with_most_spin": [{"atom": "Pd108", "spin": 0.67}, {"atom": "O88", "spin": 0.14, "from_the_added_atom_angstrom": 2.3, "bonds": "Hf at 2.10, Hf at 2.26, Hf at 2.27, Pd at 2.32 Å"}], "trapped_pairs": [{"what": "two holes, in a new bond", "mainly_on": [{"atom": "O42", "from_the_added_atom_angstrom": 5.1, "bonds": "O at 1.44, Hf at 2.26, Hf at 2.30, Hf at 2.40 Å"}, {"atom": "O62", "from_the_added_atom_angstrom": 4.6, "bonds": "O at 1.44, Hf at 2.18, Hf at 2.44 Å"}]}], "other_minima": [{"uncorrected_energy_over_this_in_hse06_ev": 0.62, "unpaired_electrons": 1}, {"uncorrected_energy_over_this_in_hse06_ev": 1.13, "unpaired_electrons": 1}, {"uncorrected_energy_over_this_in_hse06_ev": 1.34, "unpaired_electrons": 3}, {"uncorrected_energy_over_this_in_hse06_ev": 1.61, "unpaired_electrons": 1, "carriers": "on or beside the defect"}, {"uncorrected_energy_over_this_in_hse06_ev": 2.04, "unpaired_electrons": 3}], "unpaired_electrons_tried_in_either_method": [1, 3, 5], "starts": {"HSE06": 7, "r²SCAN": 19}, "largest_force_ev_per_angstrom": 0.029, "relaxed_positions_of_atoms_that_moved_over_0.15_angstrom": {"Hf2": [4.87, 9.77, 4.26], "Hf3": [5.8, 4.47, 1.56], "Hf4": [9.22, 2.7, 7.04], "Hf5": [9.97, -0.13, 9.11], "Hf6": [9.88, 0.79, 3.86], "Hf7": [9.63, 9.49, 1.13], "Hf12": [2.79, 9.4, 8.51], "Hf13": [6.97, 1.68, 9.27], "Hf18": [9.87, 1.76, 0.92], "Hf19": [4.98, 0.62, 1.16], "Hf20": [7.71, 10.81, 6.04], "Hf21": [0.82, 6.29, 0.75], "Hf22": [2.97, 6.8, 6.08], "Hf23": [1.34, 8.81, 3.72], "Hf26": [8.78, 7.46, 9.31], "Hf27": [3.41, 3.53, 5.42], "Hf28": [8.47, 8.28, 4.12], "Hf29": [6.23, 1.65, 3.86], "Hf32": [1.58, -0.93, 1.03], "O37": [5.21, 6.54, 1.01], "O38": [7.35, 6.01, 9.37], "O39": [11.06, 0.46, 2.16], "O40": [2.14, 3.48, 8.96], "O41": [7.94, 0.84, 4.72], "O42": [8.79, 11.56, 1.72], "O43": [10.43, 1.78, 5.59], "O44": [9.7, 2.56, 2.84], "O48": [4.95, 2.51, 2.12], "O51": [3.65, 10.41, 5.87], "O54": [5.56, 0.47, 5.65], "O55": [1.55, 4.48, 1.66], "O56": [0.99, 2.12, 0.45], "O58": [2.77, 6.96, 1.24], "O61": [3.92, 7.71, 7.69], "O62": [7.21, 1.14, 1.99], "O67": [1.83, 5.87, 10.14], "O68": [10.6, 10.77, -0.2], "O69": [2.96, 0.5, 1.46], "O72": [10.15, 5.48, 9.94], "O75": [9.22, 9.55, 5.75], "O76": [4.98, 5.36, 3.32], "O77": [4.56, 10.17, 8.63], "O78": [1.57, 8.24, 5.65], "O80": [3.13, 9.3, 2.97], "O81": [7.04, 3.74, 3.15], "O82": [3.95, 4.35, 0.59], "O85": [0.9, 8.59, 1.66], "O86": [5.32, 3.07, 4.99], "O88": [6.1, 3.26, 10.65], "O90": [10.08, 7.92, -0.08], "O91": [2.71, 8.59, 10.36], "O92": [4.27, 7.79, 4.82], "O93": [6.85, 9.26, 4.88], "O95": [1.26, -0.44, 10.12], "O96": [4.52, 5.26, 6.14], "O97": [9.04, 12.27, 9.95], "O100": [-0.76, 9.29, 3.47], "O101": [1.46, 6.77, 7.66], "O102": [5.1, 0.1, 3.2], "O103": [2.0, 4.96, 5.63], "O104": [8.88, 3.36, 11.81], "O106": [8.15, 3.28, 8.72], "O107": [9.99, 7.28, 5.09], "Pd108": [8.05, 4.5, 10.45]}}, {"charge": "0", "unpaired_electrons": 0, "carriers": "on or beside the defect", "formation_energy_in_r2scan_ev": 10.92, "bonds_of_the_added_Pd": "O at 1.96, O at 2.01, O at 2.02, O at 2.03, O at 2.07, O at 2.14 Å", "other_minima": [{"uncorrected_energy_over_this_in_hse06_ev": 0.18, "unpaired_electrons": 0, "carriers": "some trapped elsewhere in the film"}, {"uncorrected_energy_over_this_in_hse06_ev": 0.67, "unpaired_electrons": 2}], "unpaired_electrons_tried_in_either_method": [0, 2, 4], "starts": {"HSE06": 3, "r²SCAN": 20}, "largest_force_ev_per_angstrom": 0.025, "relaxed_positions_of_atoms_that_moved_over_0.15_angstrom": {"Hf26": [8.84, 7.49, 9.47], "O38": [7.39, 5.99, 9.4], "O72": [9.9, 5.41, 10.08], "O97": [8.89, 12.35, 9.94], "O104": [8.81, 3.31, 11.89], "Pd108": [8.02, 4.45, 10.43]}}, {"charge": "−1", "unpaired_electrons": 1, "carriers": "on or beside the defect", "lowest_of_the_charges_tried_at_fermi_levels": "above 1.59 eV and below 1.92 eV", "formation_energy_in_r2scan_ev": 11.94, "correction_included_in_hse06_ev": 0.19, "bonds_of_the_added_Pd": "O at 1.97, O at 2.01, O at 2.05, O at 2.21, O at 2.31, O at 2.35 Å", "atoms_with_most_spin": [{"atom": "Pd108", "spin": 0.66}, {"atom": "O88", "spin": 0.14, "from_the_added_atom_angstrom": 2.3, "bonds": "Hf at 2.11, Hf at 2.20, Hf at 2.24, Pd at 2.31 Å"}], "other_minima": [{"uncorrected_energy_over_this_in_hse06_ev": 1.13, "unpaired_electrons": 3}], "unpaired_electrons_tried_in_either_method": [1, 3], "starts": {"HSE06": 2, "r²SCAN": 15}, "largest_force_ev_per_angstrom": 0.047, "relaxed_positions_of_atoms_that_moved_over_0.15_angstrom": {"Hf13": [6.74, 1.84, 9.36], "Hf17": [4.06, 3.62, 9.6], "Hf26": [8.9, 7.51, 9.46], "O57": [6.41, 0.06, 8.19], "O66": [9.83, 9.16, 8.57], "O72": [10.1, 5.51, 9.98], "O74": [8.73, 0.6, 7.55], "O77": [4.7, 9.97, 8.37], "O83": [5.72, 0.49, 10.52], "O88": [6.01, 3.38, 10.59], "O97": [8.78, 12.29, 9.91], "O104": [8.78, 3.3, 11.9], "Pd108": [8.03, 4.5, 10.47]}}, {"charge": "−2", "unpaired_electrons": 0, "carriers": "on or beside the defect", "lowest_of_the_charges_tried_at_fermi_levels": "above 1.92 eV and below 3.32 eV", "formation_energy_in_r2scan_ev": 13.33, "correction_included_in_hse06_ev": 0.58, "bonds_of_the_added_Pd": "O at 1.99, O at 2.01, O at 2.04, O at 2.09 Å", "other_minima": [{"uncorrected_energy_over_this_in_hse06_ev": 0.34, "unpaired_electrons": 2}], "unpaired_electrons_tried_in_either_method": [0, 2], "starts": {"HSE06": 2, "r²SCAN": 15}, "largest_force_ev_per_angstrom": 0.038, "relaxed_positions_of_atoms_that_moved_over_0.15_angstrom": {"Hf4": [9.05, 2.48, 6.85], "Hf13": [6.71, 1.93, 9.39], "Hf17": [4.05, 3.63, 9.64], "O49": [7.37, 5.7, 1.25], "O57": [6.43, 0.09, 8.22], "O59": [4.89, 2.33, 8.29], "O71": [7.9, 3.8, 5.57], "O72": [10.31, 5.11, 9.96], "O73": [3.36, 1.94, 10.62], "O74": [8.81, 0.5, 7.49], "O77": [4.69, 10.01, 8.38], "O83": [5.7, 0.49, 10.56], "O88": [5.89, 3.37, 10.61], "O106": [7.72, 3.04, 8.16], "Pd108": [8.4, 4.89, 10.79]}}, {"charge": "−3", "unpaired_electrons": 1, "carriers": "on or beside the defect", "lowest_of_the_charges_tried_at_fermi_levels": "above 3.32 eV and below 3.48 eV", "formation_energy_in_r2scan_ev": 15.92, "correction_included_in_hse06_ev": 1.11, "bonds_of_the_added_Pd": "O at 2.13, O at 2.14, O at 2.36, O at 2.37 Å", "atoms_with_most_spin": [{"atom": "Pd108", "spin": 0.79}], "unpaired_electrons_tried_in_either_method": [1, 3], "starts": {"HSE06": 1, "r²SCAN": 16}, "largest_force_ev_per_angstrom": 0.042, "relaxed_positions_of_atoms_that_moved_over_0.15_angstrom": {"Hf1": [6.65, 8.01, 0.96], "Hf2": [5.14, 9.65, 4.36], "Hf4": [8.97, 2.35, 6.92], "Hf9": [4.39, 0.54, 7.5], "Hf11": [6.23, 9.83, 9.68], "Hf13": [6.61, 1.96, 9.5], "Hf17": [3.92, 3.72, 9.64], "Hf19": [5.1, 0.63, 1.5], "Hf20": [7.64, 10.27, 6.53], "Hf25": [1.43, 0.31, 6.47], "Hf26": [9.07, 7.47, 9.5], "Hf29": [6.79, 1.92, 3.82], "Hf34": [1.49, 1.64, 9.64], "Hf35": [5.95, 6.87, 8.12], "O36": [5.81, 9.89, 0.63], "O38": [7.45, 6.34, 9.36], "O40": [2.01, 3.43, 8.65], "O41": [8.03, 1.05, 5.24], "O49": [7.34, 5.84, 1.41], "O54": [5.56, -0.14, 6.03], "O57": [6.34, 0.18, 8.38], "O59": [4.81, 2.38, 8.34], "O62": [6.98, 1.48, 1.78], "O63": [10.1, 4.21, 7.13], "O66": [9.87, 9.13, 8.56], "O67": [1.98, 5.59, 10.03], "O72": [10.27, 5.61, 9.86], "O73": [3.24, 2.05, 10.59], "O74": [8.72, 0.33, 7.57], "O75": [9.32, 9.38, 5.68], "O82": [3.8, 4.56, 0.53], "O83": [5.57, 0.53, 10.67], "O88": [5.82, 3.45, 10.63], "O89": [7.03, 8.75, 7.91], "O90": [10.46, 8.04, 0.06], "O94": [10.48, 1.81, 8.43], "O97": [8.67, 12.35, 9.99], "O102": [5.47, 0.19, 3.48], "O106": [7.68, 2.98, 8.22], "Pd108": [8.19, 4.73, 10.55]}}, {"charge": "−4", "unpaired_electrons": 0, "carriers": "on or beside the defect", "lowest_of_the_charges_tried_at_fermi_levels": "above 3.48 eV", "formation_energy_in_r2scan_ev": 18.46, "correction_included_in_hse06_ev": 1.68, "bonds_of_the_added_Pd": "O at 2.06, O at 2.08, O at 2.28 Å", "unpaired_electrons_tried_in_either_method": [0, 2], "starts": {"HSE06": 1, "r²SCAN": 14}, "largest_force_ev_per_angstrom": 0.013, "relaxed_positions_of_atoms_that_moved_over_0.15_angstrom": {"Hf1": [6.69, 7.98, 0.95], "Hf2": [5.17, 9.64, 4.33], "Hf4": [8.97, 2.33, 6.84], "Hf11": [6.24, 9.83, 9.68], "Hf13": [6.7, 1.96, 9.48], "Hf14": [8.75, 4.72, 2.56], "Hf17": [4.02, 3.71, 9.6], "Hf19": [5.1, 0.62, 1.48], "Hf20": [7.65, 10.25, 6.53], "Hf26": [9.02, 7.43, 9.5], "Hf29": [6.8, 1.92, 3.8], "Hf34": [1.5, 1.76, 9.63], "Hf35": [5.99, 6.85, 8.15], "O36": [5.82, 9.9, 0.63], "O38": [7.4, 6.37, 9.44], "O40": [2.18, 3.47, 8.53], "O41": [8.02, 1.01, 5.24], "O49": [7.38, 5.88, 1.4], "O52": [2.48, 0.52, 8.33], "O53": [5.38, 7.92, 9.93], "O54": [5.55, -0.18, 6.03], "O55": [1.77, 4.68, 1.85], "O56": [1.1, 2.2, 0.54], "O57": [6.37, 0.17, 8.37], "O59": [4.9, 2.37, 8.32], "O62": [6.98, 1.46, 1.78], "O63": [10.11, 4.19, 7.12], "O66": [9.87, 9.11, 8.58], "O67": [1.93, 5.66, 10.02], "O70": [9.65, 6.74, 7.61], "O71": [7.85, 3.75, 5.58], "O72": [10.14, 5.67, 9.84], "O73": [3.23, 2.09, 10.58], "O74": [8.74, 0.32, 7.55], "O75": [9.34, 9.34, 5.71], "O83": [5.61, 0.55, 10.66], "O88": [5.9, 3.45, 10.61], "O89": [7.05, 8.74, 7.91], "O90": [10.48, 8.04, 0.05], "O94": [10.7, 1.65, 8.1], "O97": [8.78, 12.36, 9.95], "O102": [5.46, 0.19, 3.47], "O104": [8.76, 3.29, 12.05], "O106": [7.75, 2.96, 8.2], "O107": [10.15, 7.0, 5.18], "Pd108": [10.43, 3.77, 10.57]}}]}